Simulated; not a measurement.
{"formula": "Fe6OF11", "space_group": "Cm", "property": "magnetic ground state among collinear orders", "method": {"name": "r²SCAN+U (U = 2.5 eV on Fe)", "program": "dft", "known_error": "On oxides and halides with a U in our tests, it told rightly whether a magnet has a net moment or is an antiferromagnet in 158 of 184, missed measured ordered moments by 0.3 μB on average, and gave an order to 10 of 11 that really have none. Its competing phases and elements may have used one too. Put on one zero, their energies agreed within 0.13 meV per atom in nine of ten, but about one magnetic run in fifty ended in another state."}, "notes": ["The moments are spins alone, and a site's is that within a sphere whose radius is about 0.4 of its atom's shortest bond.", "A label such as Fe1 counts that element's sites, in the structure's order.", "In our tests on five chlorides and bromides, the gap in r²SCAN with a U was up to 1.5 eV too narrow. We have tested no fluoride, whose gap may be several eV too narrow."], "caution": "Some of these results are doubtful; see the notes after them.", "values": {"magnetic_order": "ferrimagnetic", "kind_of_order_is_decided_in_this_method": true, "net_moment_μB_per_formula_unit": 1.0, "magnetisation_T": 0.054, "site_moments_μB": {"Fe1": 3.46, "Fe2": -3.31, "Fe3": 3.83, "Fe4": -3.44, "Fe5": -3.45, "Fe6": 3.43, "O": 0.24, "F1": 0.04, "F2": 0.04}, "list_of_orders": [{"order": "the ground state's order (spins opposed in none of the Fe1–Fe3 pairs at 3.05 Å, none of the Fe2–Fe4 pairs at 3.25 Å, none of the Fe1–Fe6 pairs at 3.33 Å, all of the Fe2–Fe3 pairs at 3.44 Å, all of the Fe4–Fe6 pairs at 3.73 Å and all of the Fe1–Fe4 pairs at 3.75 Å)", "energy_meV_per_magnetic_atom": -49}, {"order": "spins opposed in all of the Fe1–Fe3 pairs at 3.05 Å, none of the Fe2–Fe4 pairs at 3.25 Å, all of the Fe1–Fe6 pairs at 3.33 Å, all of the Fe2–Fe3 pairs at 3.44 Å, all of the Fe4–Fe6 pairs at 3.73 Å and none of the Fe1–Fe4 pairs at 3.75 Å", "energy_meV_per_magnetic_atom": -47}, {"order": "spins opposed in all of the Fe1–Fe3 pairs at 3.05 Å, none of the Fe2–Fe4 pairs at 3.25 Å, none of the Fe1–Fe6 pairs at 3.33 Å, all of the Fe2–Fe3 pairs at 3.44 Å, half of the Fe4–Fe6 pairs at 3.73 Å and 1/3 of the Fe1–Fe4 pairs at 3.75 Å", "energy_meV_per_magnetic_atom": -45}, {"order": "parallel spins", "energy_meV_per_magnetic_atom": 0}]}, "structure": {"cell": {"a": 9.286, "b": 6.693, "c": 7.378, "beta": 109.35}, "sites": [["Fe", "2a", 0, 0, 0], ["Fe", "2a", 0.003, 0, 0.4813], ["Fe", "2a", 0.3074, 0, 0.3239], ["Fe", "2a", 0.3319, 0, 0.8219], ["Fe", "2a", 0.6607, 0, 0.1573], ["Fe", "2a", 0.6655, 0, 0.6528], ["O", "2a", 0.1054, 0, 0.2953], ["F", "2a", 0.2475, 0, 0.0373], ["F", "2a", 0.4206, 0, 0.6074], ["F", "2a", 0.5454, 0, 0.3462], ["F", "2a", 0.7645, 0, 0.9587], ["F", "2a", 0.9001, 0, 0.6871], ["F", "4b", 0.0005, 0.2993, 0.9796], ["F", "4b", 0.1649, 0.2042, 0.6651], ["F", "4b", 0.3274, 0.2958, 0.3244]], "relaxed_in": "r²SCAN+U (U = 2.5 eV on Fe)", "starting_structure": "a calculated one from the Alexandria database"}, "ground_state": {"method": "r²SCAN+U", "program": "dft", "energy_above_hull_meV_per_atom": 24}, "notes_on_the_results": {"notes": ["By their coarse meshes of k-points, the list's energies can be several meV off.", "Spins are parallel out to 3.31 Å, and opposed in all of the Fe2–Fe3 pairs at 3.39 Å and in none of the Fe3–Fe6 pairs at 3.41 Å. The pairs that F bridges at over 140° are Fe–F–Fe at 3.79 Å (143°), all opposed.", "This is the lowest state found from 51 collinear starts. The list's distances and energies, per Fe, are from rougher runs with fewer k-points, on the structure relaxed from parallel spins. With the two compared states relaxed and with the full k-points, this state lies 52 meV per Fe below parallel spins. The list leaves out further states, from −45 up.", "The electrons with a U may settle in several states, and this is the lowest that a search found in this cell."]}}